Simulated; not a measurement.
{"formula": "MgAl2O4", "space_group": "Fd-3m", "property": "the optical frequencies, with the atoms that move in each", "method": {"name": "lattice dynamics at Γ, starting from the crystal as relaxed in AM05", "program": "VASP 6.6.1", "run_in": "AM05", "as_run": ["VASP calculated the vibrations at Γ from displacements in AM05, for the relaxed crystal."], "in_general": "The harmonic frequencies at the zone centre of the primitive cell are calculated in the ground state's own method and magnetic order, for a metal or an insulator. They leave out the longitudinal shift, anharmonicity and the rest of the zone, so they can't show that a crystal is stable. Against 15 or more crystals' measurements, r²SCAN's and HSE06's highest frequency was typically 2 or 3% off, more if soft. Our DFT code gives the force constants, or VASP the forces on displaced atoms, from which our own scripts take them. The scripts impose the crystal's symmetry and the acoustic sum rule, and find the modes."}, "notes": ["VASP calculated the vibrations at Γ from displacements in AM05, for the relaxed crystal."], "structure": {"origin_choice": 2, "cell": {"a": 8.115}, "sites": [["Mg", "8a", 0.125, 0.125, 0.125], ["Al", "16d", 0.5, 0.5, 0.5], ["O", "32e", 0.2636, 0.2636, 0.2636]], "relaxed_in": "AM05", "starting_structure": "a measured one from the Crystallography Open Database"}, "values": {"lowest_optical_vibration_at_Γ_in_cm⁻¹": 256, "highest_vibration_at_Γ_without_the_longitudinal_shift_in_cm⁻¹": 741}, "notes_on_the_results": {"notes": ["Optical vibrations at Γ in cm⁻¹, each with the element that has the largest share of its kinetic energy: 256 (×3, 78% Al), 295 (×3, 51% Mg), 304 (×3, 71% Mg), 335 (×3, 100% O), 383 (×2, 100% Al), 395 (×2, 100% O), 447 (×3, 78% O), 466 (×3, 53% Al), 540 (×3, 77% O), 565 (×3, 43% Al), 581 (×2, 100% O), 641 (100% Al), 646 (×3, 94% O), 657 (×3, 58% O), 727 (100% O), 741 (100% O). In a polar crystal these are the transverse frequencies.", "Each element's frequency in cm⁻¹, if one of its atoms moved in every primitive cell, all in step, with the other atoms held, as a root mean square over sites and directions: Mg 388, Al 441 and O 510. The root mean square of all the frequencies at Γ, with the three acoustic ones as zero, is 475 cm⁻¹."]}, "run_times": {"this_calculation": ["VASP, AM05 forces in one displaced cell for Γ phonons, 4 runs (14 atoms, 4×4×4 k-mesh): 40 to 71 s each on 16 vCPUs (AMD EPYC), summing to 3.5 min."]}}